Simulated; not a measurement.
{"guest": "N", "face": "Al₃Ta(110)", "about": "N on the face and between the atoms under it. That bears on whether it gathers at the face of a growing film of Al3Ta, or is buried in it. The face was cut from the crystal with a = 3.85, c = 8.55 Å, with Al outermost.", "coverage": "1 N atom in the cell, or 1.4 on each nm²", "method": "Plane-wave PAW DFT in VASP 6.6.1, with its usual datasets at 450 eV. rev-vdW-DF2 made the structures, from the proposals of the learned potential PET-MAD. RPBE, BEEF-vdW and r²SCAN+rVV10 are single points on those, with all lengths scaled to each one's own lattice. The face is an ideal one, in a small cell with no other defect, and energies are electronic unless they say otherwise. The slab is Al42Ta12, 10.8 Å thick with its lowest 18 atoms held, in a cell of 0.70 nm² by 24.4 Å. Its k-mesh is 3×3 for structures and 4×4 shifted for energies, which are extrapolated from a Gaussian smearing of 0.2 eV, and have a dipole correction. The slab's runs have no spin, and each state was tested for a magnet from one start in rev-vdW-DF2. Against rev-vdW-DF2's, lengths are +0.9% in RPBE, +0.2% in BEEF-vdW, -0.5% in r²SCAN+rVV10. A depth is measured from the surface that a ball of radius 4 Å traces as it rolls over the film's nuclei. An atom is on the face where that is negative, shallow down to 2.15 Å, and deep from there to 5 Å.", "search": "PET-MAD relaxed 168 starts of the atom, on the face and under it, and found 10 minima that leave the other atoms on their sites. DFT relaxed the lowest few of each zone. A zone's state is the lowest that ended there. Any structure in which whole planes of the film had slid was set aside, even if lower, since these values are for the unfaulted film. PET-MAD then tried 20 bands between near minima, and 48 pushes of the atom. A top is the highest saddle that DFT converged on the lowest route that was found between two states, and was followed down on both sides. A route may begin at any site on the face whose depth is less than −0.8 Å, since moves along the face are taken to be easier. A lower state or route may exist, and a hop this near the face needn't have the bulk's barrier.", "known_errors": ["Our check against measurements, mostly quoted ones, had only lone atoms in pure metals, with no halogen and only two on a lattice site. It added the interstitials' zero-point energies. For the deepest H's energy against the enthalpy of solution in the bulk, in 14 cases (H), rev-vdW-DF2 was off by a mean 0.11 eV (24% of their mean size), and by 21% in the changes between them, which met our mark. The first figure is 42% in RPBE, 52% in BEEF-vdW and 23% in r²SCAN+rVV10. For the face's state against the deepest, beside the enthalpy of segregation, in 15 cases (C, S, Si and H), rev-vdW-DF2 was off by a mean 0.29 eV (23% of their mean size), and by 56% in the changes between them, which missed our mark. The first figure is 25% in RPBE, 25% in BEEF-vdW and 30% in r²SCAN+rVV10. Those on a lattice site were off by 0.70 eV (50%) and 0.75 eV (79%), against measurements that we had marked beforehand as weak.", "For the barriers against measured ones, most of which are of diffusion in the bulk and were set beside the inner hop's, in 15 cases (C, H, N and O), rev-vdW-DF2 was off by a mean 0.24 eV (18% of their mean size), and by 34% in the changes between them, which missed our mark. The first figure is 17% in RPBE, 19% in BEEF-vdW and 19% in r²SCAN+rVV10.", "In random samples, the differences between a case's states and tops moved by a mean 0.01 eV (1% of their mean size) and at most 0.10 eV, in 174 cases, with two more k-points each way in rev-vdW-DF2. Lone atoms' formation energies then moved by a mean 0.01 eV (1% of their mean size) and at most 0.14 eV, in 171 cases. The Bader charges' grid wasn't tested.", "Our DFT code, a second code with its own datasets, differed on the energies between states and tops by a mean 0.02 eV (1% of their mean size) and at most 0.14 eV, in 122 cases, and in r²SCAN+rVV10 by a mean 0.02 eV (1% of their mean size) and at most 0.15 eV, in 122 cases. It didn't repeat the formation energies.", "On lattice sites, a larger slab moved those differences in rev-vdW-DF2 by a mean 0.11 eV (13% of their mean size) and at most 0.53 eV, in 18 cases, and the formation energies by a mean 0.09 eV (5% of their mean size) and at most 0.59 eV, in 20 cases.", "Between the atoms, a larger slab moved those differences in rev-vdW-DF2 by a mean 0.08 eV (4% of their mean size) and at most 0.37 eV, in 9 cases, and the formation energies by a mean 0.05 eV (4% of their mean size) and at most 0.20 eV, in 9 cases.", "With three times the starts, on the same potential, 1 of 119 states and 1 of 15 tops were new or over 0.05 eV lower."], "states": {"on the face": {"formation_energy_eV": {"from": "NH3 less 3/2 H2, in the gas", "rev-vdW-DF2": -0.03, "RPBE": 0.35, "BEEF-vdW": 0.08, "r²SCAN+rVV10": 0.12, "range": "0.38 eV, 262% of their mean size", "signs": "too near zero to tell"}, "in_rev-vdW-DF2": {"depth_Å": -1.13, "height_over_the_clean_face's_outermost_atoms_Å": 0.56, "nearest_neighbours_Å": {"Al": [1.84, 1.84], "Ta": [2.04]}, "bader_charge_e": -1.92, "largest_move_of_a_film_atom_Å": 0.23, "strain_energy_of_the_film_without_its_guests_on_the_structures_mesh_eV": 0.44, "wavenumbers_cm-1": "425 467 652", "it_and_its_neighbours_Å": "N 0.00 0.00 0.56; Al -0.90 1.53 0.11; Al -0.90 -1.53 0.11; Ta 1.20 0.00 -1.09"}}, "shallow": {"formation_energy_eV": {"from": "NH3 less 3/2 H2, in the gas", "rev-vdW-DF2": 0.9, "RPBE": 1.52, "BEEF-vdW": 1.29, "r²SCAN+rVV10": 1.24, "range": "0.62 eV, 50% of their mean size", "signs": "agree"}, "energy_over_that_on_the_face_eV": {"rev-vdW-DF2": 0.94, "RPBE": 1.17, "BEEF-vdW": 1.21, "r²SCAN+rVV10": 1.13, "range": "0.27 eV, 24% of their mean size", "signs": "agree"}, "in_rev-vdW-DF2": {"depth_Å": 1.94, "height_over_the_clean_face's_outermost_atoms_Å": -2.57, "nearest_neighbours_Å": {"Al": [1.99, 2.19, 2.21, 2.21], "Ta": [2.03, 2.04]}, "bader_charge_e": -2.22, "largest_move_of_a_film_atom_Å": 0.27, "strain_energy_of_the_film_without_its_guests_on_the_structures_mesh_eV": 0.42, "wavenumbers_cm-1": "234 368 682", "it_and_its_neighbours_Å": "N 0.00 0.00 -2.57; Al 0.01 -1.42 -3.98; Ta 0.00 1.42 -4.02; Ta 0.01 -1.42 -1.12; Al -2.19 -0.02 -2.57; Al 2.21 -0.02 -2.57; Al 0.01 1.31 -0.79"}}, "deep": {"formation_energy_eV": {"from": "NH3 less 3/2 H2, in the gas", "rev-vdW-DF2": 1.1, "RPBE": 1.72, "BEEF-vdW": 1.45, "r²SCAN+rVV10": 1.37, "range": "0.62 eV, 44% of their mean size", "signs": "agree"}, "energy_over_that_on_the_face_eV": {"rev-vdW-DF2": 1.13, "RPBE": 1.36, "BEEF-vdW": 1.37, "r²SCAN+rVV10": 1.26, "range": "0.24 eV, 19% of their mean size", "signs": "agree"}, "in_rev-vdW-DF2": {"depth_Å": 3.35, "height_over_the_clean_face's_outermost_atoms_Å": -3.91, "nearest_neighbours_Å": {"Al": [1.98, 1.98, 2.01, 2.01, 2.18], "Ta": [2.09]}, "bader_charge_e": -2.52, "largest_move_of_a_film_atom_Å": 0.15, "strain_energy_of_the_film_without_its_guests_on_the_structures_mesh_eV": 0.33, "wavenumbers_cm-1": "441 454 490", "it_and_its_neighbours_Å": "N 0.00 0.00 -3.91; Al -0.24 1.42 -2.56; Al -0.24 -1.43 -2.56; Al -0.22 1.39 -5.36; Al -0.22 -1.39 -5.36; Ta 2.09 0.00 -3.97; Al -2.18 0.00 -3.94"}}}, "barriers": {"rates": "By transition-state theory for one atom, at kT/h over the highest in free energy of the top and the two states, with no tunnelling or count of equivalent paths. Only that atom vibrates, harmonically and as in rev-vdW-DF2, with modes under 50 cm⁻¹ raised to that. At a top it has the two modes across its own motion.", "°C": [200, 300, 400], "from the face to the shallow state": {"route": "PET-MAD's route has 3 saddles, of which DFT tried the highest 3. DFT tried the tops of 2 routes.", "inward": {"barrier_eV": {"rev-vdW-DF2": 1.74, "RPBE": 1.94, "BEEF-vdW": 1.94, "r²SCAN+rVV10": 1.94, "range": "0.20 eV, 11% of their mean size"}, "rev-vdW-DF2_zero_point_change_to_the_top_eV": -0.02, "rev-vdW-DF2_prefactor_at_300_°C_per_s": "7.1e+12", "log10_rate_constant_per_s": {"rev-vdW-DF2": [-5.5, -2.3, 0.0], "RPBE": [-7.6, -4.0, -1.5], "BEEF-vdW": [-7.6, -4.0, -1.5], "r²SCAN+rVV10": [-7.6, -4.0, -1.5], "range": [2.1, 1.7, 1.5]}}, "outward": {"barrier_eV": {"rev-vdW-DF2": 0.81, "RPBE": 0.77, "BEEF-vdW": 0.73, "r²SCAN+rVV10": 0.81, "range": "0.08 eV, 10% of their mean size"}, "rev-vdW-DF2_zero_point_change_to_the_top_eV": 0.0, "rev-vdW-DF2_prefactor_at_300_°C_per_s": "4.3e+12", "log10_rate_constant_per_s": {"rev-vdW-DF2": [4.1, 5.6, 6.6], "RPBE": [4.5, 5.9, 6.9], "BEEF-vdW": [4.9, 6.2, 7.2], "r²SCAN+rVV10": [4.0, 5.5, 6.6], "range": [0.9, 0.7, 0.6]}}, "top_in_rev-vdW-DF2": {"depth_Å": 0.83, "height_over_the_clean_face's_outermost_atoms_Å": -1.42, "nearest_neighbours_Å": {"Al": [1.82, 1.86, 1.97], "Ta": [2.01]}, "bader_charge_e": -2.21, "largest_move_of_a_film_atom_Å": 0.4, "strain_energy_of_the_film_without_its_guests_on_the_structures_mesh_eV": 0.7, "wavenumbers_cm-1": "546 689", "it_and_its_neighbours_Å": "N 0.00 0.00 -1.42; Al -1.22 1.19 -0.78; Al 1.29 -0.32 -2.72; Al 1.22 -0.25 0.11; Ta -1.05 -1.71 -1.31"}, "minima_on_its_two_sides_in_rev-vdW-DF2": {"outer": {"is": "shallow", "depth_Å": 0.11, "eV_against_the_top_on_the_structures_mesh": -0.74}, "inner": {"is": "shallow", "depth_Å": 1.17, "eV_against_the_top_on_the_structures_mesh": -0.11}}}, "from the shallow state to the deep state": {"route": "PET-MAD's route has 1 saddle. DFT tried the tops of 3 routes.", "inward": {"barrier_eV": {"rev-vdW-DF2": 1.26, "RPBE": 1.22, "BEEF-vdW": 1.18, "r²SCAN+rVV10": 1.32, "range": "0.14 eV, 11% of their mean size"}, "rev-vdW-DF2_zero_point_change_to_the_top_eV": -0.01, "rev-vdW-DF2_prefactor_at_300_°C_per_s": "4.9e+12", "log10_rate_constant_per_s": {"rev-vdW-DF2": [-0.7, 1.7, 3.3], "RPBE": [-0.3, 2.0, 3.6], "BEEF-vdW": [0.2, 2.4, 3.9], "r²SCAN+rVV10": [-1.3, 1.1, 2.9], "range": [1.5, 1.3, 1.0]}}, "outward": {"barrier_eV": {"rev-vdW-DF2": 1.06, "RPBE": 1.03, "BEEF-vdW": 1.02, "r²SCAN+rVV10": 1.19, "range": "0.17 eV, 16% of their mean size"}, "rev-vdW-DF2_zero_point_change_to_the_top_eV": -0.01, "rev-vdW-DF2_prefactor_at_300_°C_per_s": "7.2e+12", "log10_rate_constant_per_s": {"rev-vdW-DF2": [1.6, 3.6, 5.0], "RPBE": [2.0, 3.9, 5.3], "BEEF-vdW": [2.1, 4.0, 5.3], "r²SCAN+rVV10": [0.3, 2.5, 4.0], "range": [1.8, 1.5, 1.3]}}, "top_in_rev-vdW-DF2": {"depth_Å": 2.05, "height_over_the_clean_face's_outermost_atoms_Å": -2.66, "nearest_neighbours_Å": {"Al": [1.8, 1.8, 1.93], "Ta": [2.14]}, "bader_charge_e": -2.2, "largest_move_of_a_film_atom_Å": 0.35, "strain_energy_of_the_film_without_its_guests_on_the_structures_mesh_eV": 1.04, "wavenumbers_cm-1": "387 792", "it_and_its_neighbours_Å": "N 0.00 0.00 -2.66; Al 0.55 1.71 -2.60; Al 0.55 -1.71 -2.60; Al -1.45 0.00 -3.92; Ta -1.54 0.00 -1.17"}, "minima_on_its_two_sides_in_rev-vdW-DF2": {"outer": {"is": "shallow", "depth_Å": 1.11, "eV_against_the_top_on_the_structures_mesh": -1.08}, "inner": {"is": "deep", "depth_Å": 3.35, "eV_against_the_top_on_the_structures_mesh": -1.04}}}}, "doubts": ["Some of these results are doubtful; see the notes after them."], "notes_on_the_results": {"doubts": ["The top before the shallow state may be too high, as another route couldn't be settled in DFT. Its proposed saddle didn't converge."]}, "run_times": ["rev-vdW-DF2 single points on a crystal at several volumes in VASP (4 atoms): 444 s on 16 vCPUs (AMD EPYC).", "RPBE single points on a crystal at several volumes in VASP (4 atoms): 73 s on 16 vCPUs (AMD EPYC).", "BEEF-vdW single points on a crystal at several volumes in VASP (4 atoms): 571 s on 16 vCPUs (AMD EPYC).", "r²SCAN+rVV10 single points on a crystal at several volumes in VASP (4 atoms): 232 s on 16 vCPUs (AMD EPYC).", "a search with the learned potential PET-MAD, 6 runs (54 to 55 atoms): 4 to 786 s each on 16 vCPUs (AMD EPYC, Intel Xeon).", "rev-vdW-DF2 relaxation of a slab in VASP, with the learned potential PET-MAD choosing the steps, 11 runs (54 to 55 atoms): 358 to 1,496 s each on 16 vCPUs (AMD EPYC).", "rev-vdW-DF2 single point on a slab in VASP, with Bader's charges by critic2, 7 runs (54 to 55 atoms): 332 to 470 s each on 16 vCPUs (AMD EPYC, Intel Xeon).", "RPBE, BEEF-vdW and r²SCAN+rVV10 single points on a slab in VASP, 6 runs (54 to 55 atoms): 948 to 1,741 s each on 16 vCPUs (AMD EPYC).", "rev-vdW-DF2 test for spin in VASP (54 atoms): 876 s on 16 vCPUs (AMD EPYC).", "rev-vdW-DF2 test for spin, force constants of a guest, and single point without it in VASP, 5 runs (55 atoms): 1,074 to 2,159 s each on 16 vCPUs (AMD EPYC).", "rev-vdW-DF2 search for a saddle in VASP, with the learned potential PET-MAD choosing the steps, 7 runs (55 atoms): 644 to 1,061 s each on 16 vCPUs (AMD EPYC).", "rev-vdW-DF2 band between two minima in VASP, with the learned potential PET-MAD choosing the steps, 2 runs (55 atoms): 2,349 to 5,581 s each on 32 vCPUs (AMD EPYC).", "rev-vdW-DF2 relaxations from a saddle's two sides in VASP, with the learned potential PET-MAD choosing the steps, 2 runs (55 atoms): 1,674 to 2,473 s each on 16 vCPUs (AMD EPYC).", "rev-vdW-DF2 relaxation of a molecule, and its single points in four functionals, in VASP, 2 runs (2 to 4 atoms): 132 to 197 s each on 16 vCPUs (AMD EPYC, Intel Xeon)."]}